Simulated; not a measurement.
{"kind": "a ferroelectric domain wall's energy and its barrier to moving", "material": "SiC", "phase": "wurtzite (P6₃mc), whose non-polar parent has flat hexagonal layers. That phase is assumed, and needn't be the stable one, nor switch in practice", "condition": "a bulk crystal strained across its polar axis, by −4% in both directions, with c relaxed, as in a film", "wall": "180° wall on (21-30), an IDB* with a kink every 2½ cells, whose step moves those kinks", "method": "Plane-wave PAW DFT at 0 K, with no applied field and no zero-point energy, in our DFT code, whose builds are named with the runs below. The main method is r²SCAN+rVV10, on whose forces the structures were relaxed. The periodic cell has 108 sites and two walls, and is 26 Å long. Its first two vectors are the single domain's, and its third was free, under that domain's own stress, so that the energies are enthalpies. The two domains were joined at a plane and relaxed, from 3 starts. The learned potential PET-MAD then relaxed 15 shaken or shifted copies of one wall, and found no other low form that passed our tests. The step is a climbing elastic band of 7 images, on which one wall moves by 0.97 Å to its next like place, everywhere at once. PET-MAD relaxed 4 starting paths, and DFT 2 of them, with steps that the potential proposed. All that was done again in r²SCAN and PBEsol, each from its own relaxed crystal. The values in LDA and HSE06 are single points on the main method's structures, stretched to each one's own lattice, which tend to agree better than separate relaxations would. Our DFT code's energies are on a 4×3×1 k-mesh through Γ, where the relaxations had it shifted, at a cutoff of 390 eV. Its search for lower electronic states was on for each of those points, which were closed shells, without spin. A real wall moves far more easily, by small nuclei and with the help of heat.", "numerical_checks": "In a few early wurtzites and PbTiO₃, VASP's wall energies and barriers on the same structures lay within 3% of these. In 19 walls a search three times as wide changed no energy by over 0.1%, and lowered no barrier by over 3.4 mJ/m² (7%). In short cells of 17 wurtzites and PbTiO₃ the RPA's wall energies lay 3 to 14% over r²SCAN's, and its barriers within 9%. In AgI, CuI and CuBr its energies were 25 to 290% higher, and its barriers up to 41%. In nine fluorites its energies lay within 3%, but for the Pbca wall's, which were about 10 mJ/m² (35 to 71%) lower, and its barriers were up to 54% higher. In longer cells GaN's values moved by under 1%, and the energy and barrier of PbTiO₃'s 90° wall by 1.5 and 11%.", "series": ["The 180° wall on (21-30), an IDB* with a kink every 2½ cells, whose step moves those kinks, in bulk SiC that is strained across its polar axis, changing the biaxial strain"], "lab_check": "No measured barrier or binding energy was found, nor any directly measured wall energy, so those are unchecked. The main method met five of six marks on walls' structure and gap, which were set beforehand. At GaN's (10-10) wall one domain's Ga layers lie 7.5 pm along c from the other's N layers, against a measured 8 ± 1 (7% less), and the wall expands by 4.7 pm, against 0 ± 4, which is the miss (1.7% of the planes' spacing; Labat et al., doi:10.1021/acsnano.5b03857). That plane is lower than (11-20), as is seen. The gap there is unchanged within 0.4%, where luminescence suggests a fall of 0.55% (arXiv:1607.04036). That met its mark only barely, so small changes of a gap shouldn't be trusted. In GaN with 31% Sc, the steps between facing columns are 2% larger for the metals, and 15% smaller for N, than those imaged in a film that its authors modelled at that share (arXiv:2312.08645).", "wall_energy_mJ_per_m2": {"r²SCAN+rVV10": 647.0, "r²SCAN": 624.5, "PBEsol": 649.9, "LDA": 673.2, "HSE06": 656.5}, "barrier_to_one_step_mJ_per_m2": {"r²SCAN+rVV10": 480.8, "r²SCAN": 479.5, "PBEsol": 454.7, "LDA": 469.2, "HSE06": 489.5}, "agreement": "The methods agree on the sign of the wall's energy, and span 7% of the largest value. The methods agree on the sign of the barrier, and span 7% of the largest value.", "frame": "The wall lies in the xy plane, with the domain A above it and B below, and a step moves it upwards, so that B grows. From the non-polar parent, A's cations are shifted against its anions towards +x, and B's towards −x, and at a 90° wall both towards +z as well. A row is a line of atoms along x.", "in_r²SCAN+rVV10": {"single_domain": {"lattice_Å": {"a": 2.95, "c": 5.083}, "tensile_stress_GPa": {"a": -29.8, "c": 0.0}, "change_of_polarisation_as_the_wall_passes_by_Berry_phases_µC_per_cm2": 420.6}, "expansion_across_the_wall_pm": 2, "offset_of_A's_cation_lattice_from_B's_along_x_and_y_pm": [77, 0], "rows_across_the_wall": {"columns": "element, height above the wall (Å), shift along x (Å) from the middle of its three anions in the basal plane and the two along c", "rows": ["Si -6.1 -0.661", "Si -5.5 -0.661", "Si -5.1 -0.661", "Si -4.5 -0.659", "Si -4.2 -0.664", "Si -3.5 -0.661", "Si -3.2 -0.664", "Si -2.6 -0.669", "Si -2.3 -0.672", "Si -1.6 -0.675", "Si -1.3 -0.555", "Si -0.6 -0.559", "Si -0.3 -0.562", "Si 0.3 0.562", "Si 0.6 0.559", "Si 1.3 0.555", "Si 1.6 0.675", "Si 2.3 0.672", "Si 2.6 0.669", "Si 3.2 0.664", "Si 3.5 0.661", "Si 4.2 0.664", "Si 4.5 0.659", "Si 5.1 0.661", "Si 5.5 0.661", "Si 6.1 0.661", "Si 6.4 0.661"]}, "bonds_and_charges": {"about": "An ion's neighbours are the counter-ions within 1.27 times the mean of its three shortest bonds.", "in_a_domain": {"Si": {"ions_by_number_of_neighbours": {"4": 2}, "shortest_mean_longest_bond_Å": [1.827, 1.84, 1.881], "least_and_most_Bader_charge": [2.96, 2.96]}, "C": {"least_and_most_Bader_charge": [-2.96, -2.96]}}, "within_2.9_Å_of_the_wall": {"Si": {"ions_by_number_of_neighbours": {"4": 12}, "shortest_mean_longest_bond_Å": [1.791, 1.827, 1.881], "least_and_most_Bader_charge": [2.98, 2.99]}, "C": {"least_and_most_Bader_charge": [-2.99, -2.97]}}, "the_same_at_the_top_of_the_step": {"Si": {"ions_by_number_of_neighbours": {"3": 1, "4": 11}, "shortest_mean_longest_bond_Å": [1.765, 1.823, 1.918], "least_and_most_Bader_charge": [2.86, 3.0]}, "C": {"least_and_most_Bader_charge": [-3.01, -2.85]}}}, "step": {"wall's_area_in_the_cell_Å2": 39.7, "images'_energies_meV": [0, 500, 1193, 846, 1193, 697, 83, 1, 0], "share_of_the_step's_dipole_by_formal_charges": [0.0, 0.12, 0.31, 0.49, 0.69, 0.85, 0.96, 1.0, 1.0], "furthest_move": "Si, by 0.78 Å", "order": "The cell's 2 moving rows go one after another.", "field_that_would_tilt_every_image_below_the_start_to_first_order_MV_per_cm": 42.0}}, "in_r²SCAN": {"lattice_Å": {"a": 2.952, "c": 5.087}, "tensile_stress_GPa": {"a": -29.7, "c": 0.0}, "change_of_polarisation_as_the_wall_passes_by_Berry_phases_µC_per_cm2": 419.4}, "in_PBEsol": {"lattice_Å": {"a": 2.953, "c": 5.094}, "tensile_stress_GPa": {"a": -28.1, "c": 0.0}, "change_of_polarisation_as_the_wall_passes_by_Berry_phases_µC_per_cm2": 420.9}, "band_edges": {"about": "On the k-mesh, with the potentials lined up in the middles of the domains.", "r²SCAN+rVV10": {"gap_of_a_single_domain_eV": 2.108, "gap_of_the_cell_with_walls_eV": 2.288, "shifts_of_its_valence_and_conduction_edges_eV": [-0.05, 0.13]}, "HSE06": {"gap_of_a_single_domain_eV": 2.652, "gap_of_the_cell_with_walls_eV": 2.833, "shifts_of_its_valence_and_conduction_edges_eV": [-0.05, 0.13]}}, "structure_in_r²SCAN+rVV10": {"about": "The atoms within 5.5 Å of the plane where the domains were joined, in Å.", "cell": [[5.083, 0.0, 0.0], [0.0, 7.804, 0.0], [0.0, 2.781, 26.108]], "atoms": ["Si -0.312 2.788 -5.482", "C 2.890 2.789 -5.480", "Si 2.229 4.462 -5.160", "C 0.348 4.460 -5.160", "Si -0.311 0.000 -4.512", "C 2.890 0.001 -4.512", "Si 2.228 1.675 -4.195", "C 0.348 1.674 -4.196", "Si -0.311 5.017 -3.550", "C 2.890 5.016 -3.551", "Si 2.229 6.687 -3.227", "C 0.347 6.688 -3.224", "Si -0.315 2.231 -2.585", "C 2.900 2.238 -2.587", "Si 2.225 3.900 -2.263", "C 0.358 3.895 -2.265", "Si -0.318 7.251 -1.610", "C 2.907 7.248 -1.614", "Si 2.229 1.101 -1.347", "C 0.348 1.101 -1.344", "Si -0.315 4.493 -0.689", "C 2.897 4.484 -0.690", "Si 2.227 6.114 -0.369", "C 0.357 6.123 -0.368", "Si 0.463 1.689 0.370", "C 2.333 1.680 0.370", "Si 3.006 3.310 0.689", "C -0.207 3.319 0.690", "Si 0.462 6.703 1.349", "C 2.342 6.702 1.345", "Si 3.008 0.552 1.611", "C -0.217 0.556 1.615", "Si 0.465 3.904 2.263", "C 2.333 3.909 2.265", "Si 3.005 5.573 2.586", "C -0.210 5.566 2.588", "Si 0.461 1.116 3.228", "C 2.343 1.115 3.226", "Si 3.002 2.787 3.551", "C -0.199 2.788 3.550", "Si 0.462 6.129 4.197", "C 2.342 6.129 4.197", "Si 3.001 7.803 4.514", "C -0.199 7.802 4.513", "Si 0.462 3.342 5.160", "C 2.342 3.344 5.160", "Si 3.003 5.016 5.483", "C -0.200 5.014 5.483"]}, "run_times": ["r²SCAN+rVV10 relaxation of the unit cell in our DFT code, with starts or steps proposed by the learned potential PET-MAD, and its Berry phases, 2 runs (4 atoms): 21 to 29 s each on 8 vCPUs (AMD EPYC).", "r²SCAN+rVV10 relaxations and elastic bands of a clean wall in our DFT code, with starts or steps proposed by the learned potential PET-MAD (108 atoms): 1,195 s on 16 vCPUs (AMD EPYC).", "r²SCAN+rVV10 single points in our DFT code, with a search for lower electronic states (108 atoms): 86 s on 16 vCPUs (AMD EPYC).", "LDA relaxation of the unit cell in our DFT code, with starts or steps proposed by the learned potential PET-MAD, and its Berry phases, 2 runs (4 atoms): 16 to 33 s each on 8 vCPUs (AMD EPYC).", "LDA single points in our DFT code, with a search for lower electronic states (108 atoms): 21 s on 16 vCPUs (AMD EPYC).", "HSE06 relaxation of the unit cell in our DFT code, with starts or steps proposed by the learned potential PET-MAD, 2 runs (4 atoms): 16 to 35 s each on 8 vCPUs (AMD EPYC).", "HSE06 single points in our DFT code, with a search for lower electronic states (108 atoms): 23 s on one H200.", "r²SCAN relaxation of the unit cell in our DFT code, with starts or steps proposed by the learned potential PET-MAD, and its Berry phases, 2 runs (4 atoms): 21 to 41 s each on 8 vCPUs (AMD EPYC).", "r²SCAN relaxations and elastic bands of a clean wall in our DFT code, with starts or steps proposed by the learned potential PET-MAD (108 atoms): 2,761 s on 16 vCPUs (Intel Xeon).", "r²SCAN single points in our DFT code, with a search for lower electronic states (108 atoms): 31 s on 16 vCPUs (AMD EPYC).", "PBEsol relaxation of the unit cell in our DFT code, with starts or steps proposed by the learned potential PET-MAD, and its Berry phases, 2 runs (4 atoms): 19 to 41 s each on 8 vCPUs (AMD EPYC).", "PBEsol relaxations and elastic bands of a clean wall in our DFT code, with starts or steps proposed by the learned potential PET-MAD (108 atoms): 729 s on 16 vCPUs (AMD EPYC).", "PBEsol single points in our DFT code, with a search for lower electronic states (108 atoms): 24 s on 16 vCPUs (AMD EPYC)."]}